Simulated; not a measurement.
{"formula": "Ag2CO3", "space_group": "P2_1/m", "property": "vacancy", "of": {"defect": "O vacancy", "site": ["O", "4f", 0.2906, 0.6348, 0.4068], "charge": 0}, "method": {"name": "r²SCAN supercell, relaxed in a fixed cell", "program": "dft", "known_error": "In 25 pure metals the vacancy's energy was 0.3 eV from the measured one on average and up to 1.1 eV off, and O's in twelve oxides 0.8 eV and up to 1.9; no alloy or metallic compound was checked, and of magnetic compounds only two oxides, whose O vacancies were 0.3 and 0.9 eV too high."}, "notes": ["It is in a supercell of 96 atoms that repeats every 11.3 Å.", "In the compound the chemical potential of O is at most its element's, and wherever it is lower, the vacancy costs less by as much.", "Only the neutral defect was calculated, though in a crystal with a gap a charged one may cost less.", "An element's sites are numbered in the order in which the structure lists them.", "The remaining notes are on the crystal's structure and ground state.", "r²SCAN puts Cu's and Ag's filled d levels too high, so such a compound's gap is typically 0.8 to 1.5 eV too narrow, and can close."], "values": {"formation_energy_with_its_atom_put_in_its_element_eV": 3.35, "the_same_with_no_atom_moved_eV": 4.15, "element_as": "O₂ molecules", "change_of_net_moment_muB": 0.0}, "structure": {"cell": {"a": 3.181, "b": 9.642, "c": 4.904, "beta": 93.62}, "sites": [["Ag", "4f", 0.236, 0.0716, 0.2007], ["C", "2e", 0.797, 0.25, 0.7148], ["O", "2e", 0.9738, 0.25, 0.9603], ["O", "4f", 0.2906, 0.6348, 0.4068]], "relaxed_in": "r²SCAN", "starting_structure": "a measured one from the Crystallography Open Database"}, "ground_state": {"method": "r²SCAN", "program": "dft", "energy_above_hull_meV_per_atom": 0, "magnetic_order": "none"}, "notes_on_the_results": {"notes": ["Of the sites that DFT relaxed, the cheapest is O2.", "Relaxing moves the nearest atom, C, by 0.04 Å inwards. The distances that shorten by 0.4 Å or more, to under 3.6 Å, are 1 Ag–C from 3.13 to 2.13 Å, 1 Ag–Ag from 3.57 to 2.82 Å, 1 Ag–Ag from 3.65 to 2.97 Å, 1 Ag–O from 4.33 to 3.04 Å and 1 Ag–O from 3.98 to 3.36 Å. One further Ag atom moves by 1.0 Å.", "The crystal's gap in r²SCAN is 0.81 eV, and the vacancy leaves no level deep in it, and no free electrons or holes. Its filled levels lie in the valence band or near it, so any electrons that it frees lie that low, which doesn't rule out a deep donor.", "A learned potential (PET-OMat) gave DFT its first guesses, and found no other low minimum by pushing the atoms around this vacancy. From the undistorted crystal, DFT reached the same energy. Also relaxed: O1 from a pushed guess, 0.10 eV higher (its largest move is O's 2.33 Å and its shortest new contact is Ag–O at 2.19 Å); O1 from its first guess, 0.55 eV higher (its largest move is Ag's 0.41 Å and its shortest new contact is Ag–C at 2.60 Å)."]}, "run_times": {"this_property": ["The learned potential PET-OMat, relaxations of a supercell with a vacancy (95 atoms, 2 defect positions): 3.1 min on 16 vCPUs (Intel Xeon).", "r²SCAN relaxation in a fixed cell, 6 runs (8 k-points): from 5.0 min (96 atoms, 5 steps) to 15 min (95 atoms, 15 steps) on 16 vCPUs, summing to 51 min.", "r²SCAN single point, 14 runs (95 atoms): from 79 s (8 k-points) to 7.2 min (36 k-points) on 16 vCPUs, summing to 43 min.", "r²SCAN single point, 2 runs (12 atoms): 5 s (64 k-points) and 13 s (288 k-points) on 4 vCPUs (AMD EPYC).", "Together these used 26 vCPU-hours.", "Its runs, timed or not, include those on the perfect crystal, but not any shared ones behind its element's energy."]}}